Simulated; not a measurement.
{"formula": "Co2MnAl", "space_group": "Fm-3m", "property": "surface energy and work function", "of": {"face": "(1 1 0)", "termination": "Co2MnAl, with Co2MnAl at 2.00 Å beneath it as cut"}, "method": {"name": "r²SCAN on a slab", "program": "dft", "known_error": "In our r²SCAN tests on four faces of Fe and Ni, work functions were 0.25 to 1.0 eV too low, and Fe's mean surface energy matched measurement; other magnets' are untested."}, "notes": ["The slab was started in the crystal's magnetic order, and no other was tried at the face.", "The surface stress is rough: in our test on one face of a metal, it went from 0.8 to 1.9 N/m with the mesh and the thickness.", "The moments are sizes, for each element's outermost atoms, however deep those lie. Each is within a sphere whose radius is about 0.4 of its atom's shortest bond, so a change in that bond at the face changes the value by that alone.", "The cut breaks 17.7 Co–Al (2.45 Å), 17.7 Co–Co (2.83 Å), 17.7 Co–Mn (2.45 Å) and 17.7 Mn–Al (2.83 Å) bonds per nm², for the two new faces together.", "The slab is bare and stoichiometric. A learned potential (PET-OMat) chose its cut and starting positions, from which r²SCAN relaxed it. A reconstruction may have been missed, and no other thickness was tried.", "The remaining notes are on the crystal's structure and ground state.", "r²SCAN can give a metal moments that are too large, or that the real one lacks, and can choose the wrong order."], "values": {"surface_energy_J_per_m2": 2.36, "work_function_eV": 4.73, "tensile_surface_stress_averaged_over_directions_N_per_m": -0.1, "outer_atoms_move_out_from_slab_middle_A": {"Co": 0.07, "Mn": -0.05, "Al": -0.06}, "moment_within_spheres_of_topmost_atoms_μB": {"Co": 1.52, "Mn": 3.41}, "their_moment_within_spheres_in_the_crystal_μB": {"Co": 0.85, "Mn": 2.86}}, "structure": {"cell": {"a": 5.661}, "sites": [["Co", "8c", 0.25, 0.25, 0.25], ["Mn", "4a", 0, 0, 0], ["Al", "4b", 0.5, 0.5, 0.5]], "relaxed_in": "r²SCAN", "starting_structure": "a calculated one from the Materials Project", "slab": {"atoms": 24, "thickness_A": 12.0, "surface_cell": {"a": 4.0, "b": 5.66, "gamma": 90.0}}}, "ground_state": {"method": "r²SCAN", "program": "dft", "energy_above_hull_meV_per_atom": 0, "magnetic_order": "ferromagnetic"}, "run_times": {"this_property": ["The learned potential PET-OMat, first guess at the structure, which DFT may not use (4 atoms): 8 s on 4 vCPUs (AMD EPYC).", "The learned potential PET-OMat, screening and relaxations of candidate slabs, 3 runs (at most 96 atoms): from 31 s (1 face) to 63 s (7 faces) on 16 vCPUs (AMD EPYC), summing to 2.1 min.", "r²SCAN relaxation in a fixed cell, 5 runs (spin-polarised, cell with vacuum): from 92 s (16 atoms, 81 k-points, 5 steps) to 23 min (32 atoms, 54 k-points, 7 steps) on 16 vCPUs, summing to 39 min.", "r²SCAN single point, 6 runs (spin-polarised): from 44 s (16 atoms, 196 k-points, cell with vacuum) to 6.5 min (32 atoms, 112 k-points, cell with vacuum) on 16 vCPUs (AMD EPYC), summing to 19 min.", "r²SCAN single point, 3 runs (4 atoms, spin-polarised): from 97 s (3,920 k-points) to 3.2 min (4,620 k-points) on 4 vCPUs (AMD EPYC), summing to 7.0 min.", "Together these used 16 vCPU-hours.", "These runs were for 5 cuts of its faces together."]}}